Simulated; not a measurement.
{"formula": "Sr3PdZn", "space_group": "P2_1/m", "property": "electric field gradients and quadrupole couplings", "method": {"name": "r²SCAN", "program": "our DFT code", "known_error": "In our tests on 74 crystals, 83 quadrupole couplings of various elements lay typically 10% from the measured ones, and within 25% four times in five, though small ones can be far off."}, "notes": ["The gradients are for atoms at rest. Vzz is the tensor's principal value of largest size. A coupling is the size of eQVzz/h, for the isotope's tabulated quadrupole moment Q (Stone, IAEA, INDC(NDS)-0833, 2021). A site's number counts its element's sites in the structure's order.", "The gradient at Pd is what is left of large parts that cancel. In our repeats of gradients over 0.3 × 10²¹ V/m² that passed our other checks, our DFT code's and VASP's sizes differed by over a quarter at 3 of 36 sites of Pd and 12 of 55 of Pt."], "caution": "Some of these results are doubtful; see the notes after them.", "values": {"sites": {"Sr1": {"Vzz_1e21_V_per_m2": 2.92, "asymmetry": 0.03, "isotope": "87Sr", "quadrupole_coupling_size_MHz": 21.5, "highest_NQR_line_MHz": 3.59}, "Sr2": {"Vzz_1e21_V_per_m2": 2.64, "asymmetry": 0.37, "isotope": "87Sr", "quadrupole_coupling_size_MHz": 19.5, "highest_NQR_line_MHz": 3.21}, "Sr3": {"Vzz_1e21_V_per_m2": 6.52, "asymmetry": 0.33, "isotope": "87Sr", "quadrupole_coupling_size_MHz": 48.1, "highest_NQR_line_MHz": 7.94}, "Pd": {"Vzz_1e21_V_per_m2": 4.91, "asymmetry": 0.88, "isotope": "105Pd", "quadrupole_coupling_size_MHz": 78.3, "highest_NQR_line_MHz": 21.1}, "Zn": {"Vzz_1e21_V_per_m2": -4.08, "asymmetry": 0.04, "Vzz_axis": "towards a neighbouring Pd", "isotope": "67Zn", "quadrupole_coupling_size_MHz": 12.0, "highest_NQR_line_MHz": 3.61}}}, "structure": {"cell": {"a": 7.42, "b": 4.305, "c": 11.191, "beta": 102.47}, "sites": [["Sr", "2e", 0.2244, 0.25, 0.0715], ["Sr", "2e", 0.2512, 0.25, 0.4392], ["Sr", "2e", 0.7632, 0.25, 0.239], ["Pd", "2e", 0.9207, 0.25, 0.7728], ["Zn", "2e", 0.5678, 0.25, 0.7213]], "relaxed_in": "r²SCAN", "starting_structure": "a calculated one from the Alexandria database"}, "ground_state": {"method": "r²SCAN", "program": "our DFT code", "energy_above_hull_meV_per_atom": 45, "magnetic_order": "none"}, "notes_on_the_results": {"notes": ["At Sr1, Sr2, Sr3 and Pd, a coarser mesh of k-points may change the gradient by up to a quarter, or by 0.04 × 10²¹ V/m² where it is small.", "Where the asymmetry is near 1, Vzz's sign and axis say little."]}, "run_times": {"this_property": ["Our DFT code, r²SCAN single point with electric field gradients, 2 runs (10 atoms): 25 s (560 k-points) and 27 s (1,144 k-points) on 16 vCPUs (AMD EPYC)."]}}